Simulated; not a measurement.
{"property": "XPS core-level shifts at a defect", "host": "monoclinic HfO₂", "formula": "HfO2", "space_group": "P2_1/c", "defect": "Ca on a site of Hf next to N on a site of O", "symbol": "Ca_Hf–N_O(+3)", "charge": 3, "series": ["Core-level shifts of Ca in monoclinic HfO₂", "Core-level shifts of N in monoclinic HfO₂", "Core-level shifts of the host's atoms around a guest on a site of Hf next to N on a site of O in monoclinic HfO₂"], "method": "Every value is calculated by DFT, and not measured, in the plane-wave PAW program VASP 6.6.1. The cell has 144 sites, on a lattice from r²SCAN in our DFT code, with one mean-value k-point, a cutoff of 410 eV and the PAW files Ca_sv, Hf_sv_GW, N and O. The start is the lowest state of this charge in an earlier search of many sites, shapes and spins, in r²SCAN and HSE06. Its relaxation is in the meta-GGA r²SCAN, as a closed shell. That state's bonds, charges and core levels are used to choose at most three atoms, within 5.5 Å of the defect. On that structure, r²SCAN, the screened hybrid HSE06 and the GGA PBEsol give each one's binding energy as the difference of two total energies (ΔSCF), without and with a whole core hole. Its electron leaves the cell, the valence electrons relax, and the atoms and the other core electrons are held. The hole has no spin, and there is no spin–orbit coupling. Such an energy holds a constant of the PAW file, so only its shift is given, from a reference in the same supercell. Our own code aligns each cell with the perfect one by its far atoms' core levels, and takes out the potential of a charged defect's images, as Kumagai and Oba's point charges (Phys. Rev. B 89, 195205) in the crystal's calculated static permittivity. Bader charges are from critic2, with the smooth valence density summed in the whole density's basins, so they can differ from all-electron ones. The warm-ups start from neutral atoms' density, which in a charged cell draws a harmless warning from VASP's mixer (BRMIX).", "definitions": "A positive shift is to a higher binding energy. It's that between two peaks of one sample, with one Fermi level, in the limit of few defects. A defect that moves the Fermi level also moves all the peaks together, which isn't counted. A charged defect's own potential is counted, with no screening by free carriers or by a nearby defect of the other sign. The initial-state part is from the Kohn–Sham core level in the ground state, and the screening part is the rest, which is negative where the electrons screen the hole better than at the reference. The final state is the one that an SCF with a closed shell reached, and there are no satellites, widths or intensities. Few atoms lie beside a dilute defect, so a shift doesn't show that its peak could be seen. A small v is a vacancy.", "lab_check": "This method missed its lab check, whose mark was a mean miss of 25%. On 36 shifts of a host's atom with one or two known bonds changed, r²SCAN's mean miss was 0.63 eV, or 56% of the measured shifts' mean size (59% in HSE06 and 52% in PBEsol). Of the 34 that were measured at 0.3 eV or more, it gave 33 the right sign and 1 almost no shift, but it gave the smaller shift of Si–H in silicon the wrong sign. All are lines of O, C, Si, Ge or As, so no metal's line was checked, and none was measured at a lone defect in a bulk crystal. They are of the same bond at a surface, at an interface or in a film, where its strain, screening and charge differ. Our shift was too large in 13 of the 14 where our defect was charged (mostly O–H), and too small in 15 of the 22 where it was neutral. On 6 shifts between two forms of a guest, mostly in heavily doped or implanted samples, r²SCAN's mean miss was 2.55 eV (89%), with every sign right. Most of that miss is from two shifts in SiO₂ between forms of opposite charge, which it made about 2.5 times too large.", "known_error": "In our tests in r²SCAN, a cell about twice as large moved 35 shifts at 16 charged defects by a mean 0.02 eV (1.5% of their mean size) and at most 0.08, and 12 shifts at 6 neutral ones by a mean 0.04 eV (6%) and at most 0.15, at a deep defect in silicon. A cutoff of 600 eV with harder PAW files for the light elements moved 20 shifts by a mean 0.01 eV (0.7%). Like atoms' core levels in the perfect cells differ by up to 0.04 eV, and mostly by under 0.01, so a shift of under 0.1 eV means little. Searching 61 defects again, with three times the random moves, found a lower state at 7 of their 183 stable charges (4%).", "lines": [{"line": "Ca 2p", "atom": "Ca1", "which": "the defect's own Ca", "neighbours_in_r²SCAN": "6 O at 2.17 to 2.43 Å", "Bader_charge_in_r²SCAN_e": 1.58, "against": "the line of Ca_Hf(-2) in the same crystal", "shift_eV": {"r²SCAN": 1.83, "HSE06": 1.89, "PBEsol": 1.76}, "agreement_between_methods": "The three methods agree on the sign. They span 0.13 eV, or 7% of their mean size.", "parts_in_r²SCAN_eV": {"initial_state": 1.81, "screening": 0.02}, "alignment_and_images_included_in_r²SCAN_eV": 0.95, "reference_sites_in_r²SCAN": [{"neighbours": "7 O at 2.20 to 2.40 Å", "Bader_charge_e": 1.56}]}, {"line": "N 1s", "atom": "N2", "which": "the defect's own N", "neighbours_in_r²SCAN": "3 O at 1.40 to 1.46 Å and 3 Hf at 2.61 to 2.69 Å", "Bader_charge_in_r²SCAN_e": 0.38, "against": "the line of N_O(-1) in the same crystal", "shift_eV": {"r²SCAN": 9.28, "HSE06": 9.45, "PBEsol": 8.89}, "agreement_between_methods": "The three methods agree on the sign. They span 0.56 eV, or 6% of their mean size.", "parts_in_r²SCAN_eV": {"initial_state": 8.43, "screening": 0.85}, "alignment_and_images_included_in_r²SCAN_eV": 0.69, "reference_sites_in_r²SCAN": [{"neighbours": "4 Hf at 2.10 to 2.17 Å and 4 O at 2.57 to 2.70 Å", "Bader_charge_e": -1.7}]}, {"line": "O 1s", "atom": "O3", "which": "the O whose bonds the defect changes most, or one of several such, which is on or near a site of its own, 1.4 Å from the nearest part of the defect", "neighbours_in_r²SCAN": "1 N at 1.40 Å, 2 Hf at 2.21 to 2.44 Å and 1 Ca at 2.43 Å", "Bader_charge_in_r²SCAN_e": -0.87, "against": "the line of O on the same kind of site in the perfect crystal", "shift_eV": {"r²SCAN": 3.32, "HSE06": 3.42, "PBEsol": 3.17}, "shift_from_the_mean_line_of_all_its_sites_eV": {"r²SCAN": 3.08, "HSE06": 3.16, "PBEsol": 2.94}, "agreement_between_methods": "The three methods agree on the sign. They span 0.25 eV, or 8% of their mean size.", "parts_in_r²SCAN_eV": {"initial_state": 3.09, "screening": 0.23}, "alignment_and_images_included_in_r²SCAN_eV": 0.52, "reference_sites_in_r²SCAN": [{"share": 0.5, "neighbours": "4 Hf at 2.14 to 2.25 Å", "Bader_charge_e": -1.35, "shift_from_the_mean_eV": 0.24}, {"is_this_atom's": true, "share": 0.5, "neighbours": "3 Hf at 2.04 to 2.14 Å", "Bader_charge_e": -1.29, "shift_from_the_mean_eV": -0.24}]}], "structure_in_r²SCAN": {"shape": "One Ca lies on a 7-fold site of Hf, with 6 O at 2.17 to 2.43 Å. One N lies between the sites, with 3 O at 1.40 to 1.46 Å and 3 Hf at 2.61 to 2.69 Å. A 3-fold site of O is empty, 2.15 Å from the Ca and 2.69 Å from the N. Those two atoms are 3.60 Å apart. The empty site of O is of kind 2 of 2, which has 3 Hf at 2.04 to 2.14 Å in the perfect crystal.", "largest_force_eV_per_Å": 0.03, "nearest_and_most_shifted_atoms": {"columns": "atom, x, y and z (Å from the defect's middle), Bader charge (e), and initial-state shift (eV; Ca 2p, Hf 4f, N 1s and O 1s) from its own site in the perfect crystal, or for one of the defect's own atoms from its reference", "rows": ["Ca1 -1.004 -1.410 -0.338 +1.58 +1.81", "N2 0.792 1.194 1.387 +0.38 +8.43", "O3 0.069 0.000 1.327 -0.87 +3.09", "O4 0.206 1.956 2.439 -0.86 +3.15", "O5 0.500 1.956 0.177 -0.88 +3.04", "O6 0.945 -2.315 -0.016 -1.30 +0.11", "O7 -1.713 -2.862 -1.849 -1.33 +0.04", "O8 -2.160 -2.925 0.904 -1.34 +0.16", "O9 -1.959 -0.147 -2.010 -1.35 +0.53", "Hf10 -0.606 0.951 -3.085 +2.62 +0.67", "Hf11 2.274 1.287 -0.821 +2.59 +0.89", "O12 -2.629 -0.154 0.774 -1.35 +0.34", "O13 1.125 1.931 -2.395 -1.32 +1.10", "O14 2.701 -0.213 0.582 -1.33 +0.68", "Hf15 1.630 3.618 1.876 +2.63 +1.03", "O16 3.074 2.419 0.788 -1.35 +0.90", "O17 3.599 2.442 -1.791 -1.32 +0.94"]}, "references": {"Ca_Hf(-2)": "One Ca lies on a 7-fold site of Hf, with 7 O at 2.20 to 2.40 Å.", "N_O(-1)": "One N lies on a 4-fold site of O, with 4 Hf at 2.10 to 2.17 Å and 4 O at 2.57 to 2.70 Å. The site of O that holds N is of kind 1 of 2, which has 4 Hf at 2.14 to 2.25 Å in the perfect crystal."}, "primitive_cell_Å": ["5.1136 0.0000 -0.0068", "0.0000 5.1816 0.0000", "-0.8647 0.0000 5.2237"], "supercell_matrix": [[-1, 2, -1], [1, 2, 1], [2, -1, -1]], "nearest_image_Å": 12.4}, "run_times": ["r²SCAN relaxation in VASP, with core levels and a triplet's single point, 3 runs (144 atoms): 472 to 1,194 s each on 16 vCPUs (AMD EPYC, Intel Xeon).", "r²SCAN relaxation of the perfect cell in VASP, with core levels and Bader charges (144 atoms): 341 s on 16 vCPUs (AMD EPYC).", "r²SCAN single point in VASP, and its Bader charges in critic2, 4 runs (144 atoms): 248 to 313 s each on 16 vCPUs (AMD EPYC, Intel Xeon).", "r²SCAN single points without a core hole and with each, in VASP, from a semilocal warm-up, 4 runs (144 atoms): 404 to 891 s each on 16 vCPUs (AMD EPYC, Intel Xeon).", "HSE06 single point without a core hole, in VASP, from a semilocal warm-up, 4 runs (144 atoms): 1,096 to 1,900 s each on 16 vCPUs (AMD EPYC, Intel Xeon).", "HSE06 single point with a core hole, in VASP, from a semilocal warm-up, 7 runs (144 atoms): 1,126 to 2,022 s each on 16 vCPUs (AMD EPYC, Intel Xeon).", "PBEsol single points without a core hole and with each, in VASP, from a semilocal warm-up, 4 runs (144 atoms): 370 to 549 s each on 16 vCPUs (AMD EPYC, Intel Xeon).", "PBEsol single point without a core hole, in VASP, from a semilocal warm-up (144 atoms): 222 s on 16 vCPUs (AMD EPYC)."]}